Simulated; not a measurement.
{"formula": "Rb4Sc3UTe8", "space_group": "R-3m", "property": "effective masses", "method": {"name": "r²SCAN+rVV10 without spin–orbit coupling or phonons, as the bare bands' conductivity masses, averaged over each edge's carriers at 300 K", "program": "The DFT code and BoltzTraP2 26.3.1", "known_error": "We have no test on magnets or on f bands, whose masses depend strongly on the functional."}, "notes": ["A carrier's mass is the harmonic mean over directions.", "The distance to the next band is the least at one k-point, among the states within 0.1 eV of the edge.", "A density-of-states mass is that of one band with both spins which would hold as many carriers.", "The moments are held in their order, which a real crystal may have lost at 300 K. Another order, even of nearly the same energy, can halve or double a heavy mass.", "Values are capped at 50 mₑ. A heavier mass is only rough, and the interpolation's noise can make it far too light.", "The calculated cell is nearly 4 copies of a smaller one. That folds the bands, so the next band can be the same one, brought from another wavevector.", "In reality an actinide's 5f bands are much changed by spin–orbit coupling and by correlation, which are left out, so the figures for any edge that is made of them are only a rough guide.", "The remaining notes are on the crystal's structure and ground state.", "A partly filled 5f shell has several states in r²SCAN, and a calculation can end in one that is up to 0.1 eV per atom above the lowest, with another gap and another ranking of the magnetic orders.", "The ground state's moments on uranium are the spins alone, without the orbital moments that spin–orbit coupling brings. The real moments on uranium, and their order, may be quite different, or they may vanish.", "With spin–orbit coupling a gap in r²SCAN+rVV10 is usually too narrow, so it needn't be nearer the real one than the gap without.", "r²SCAN+rVV10 can choose the wrong magnetic order, or give one to a crystal that really has none."], "caution": "Some of these results are doubtful; see the notes after them.", "values": {"electron_mass_mₑ": 0.66, "electron_masses_by_direction_mₑ": {"in the ab plane": 0.55, "along c": 1.1}, "electron_density_of_states_mass_mₑ": 0.9, "effective_density_of_conduction_states_at_300_K_per_cm3": 2.2e+19, "distance_to_the_next_conduction_band_of_its_spin_eV": 0.0, "distance_to_the_conduction_bottom_of_the_other_spin_eV": 0.08, "hole_mass_mₑ": 2.8, "hole_masses_by_direction_mₑ": {"in the ab plane": 1.9, "along c": "over 50"}, "hole_density_of_states_mass_mₑ": 1.9, "effective_density_of_valence_states_at_300_K_per_cm3": 6.4e+19, "distance_to_the_next_valence_band_of_its_spin_eV": 0.02, "distance_to_the_valence_top_of_the_other_spin_eV": 1.14}, "structure": {"cell": {"a": 8.769, "c": 25.236}, "sites": [["Rb", "3a", 0, 0, 0], ["Rb", "9e", 0.5, 0, 0], ["Sc", "9d", 0.5, 0, 0.5], ["U", "3b", 0, 0, 0.5], ["Te", "6c", 0, 0, 0.2299], ["Te", "18h", 0.1588, 0.8412, 0.101]], "relaxed_in": "r²SCAN+rVV10", "starting_structure": "a calculated one from the Alexandria database"}, "ground_state": {"method": "r²SCAN+rVV10", "program": "dft", "energy_above_hull_meV_per_atom": 13, "magnetic_order": "ferromagnetic", "kind_of_order_is_decided_in_this_method": false}, "notes_on_the_results": {"notes": ["Spin–orbit coupling, which is left out, takes much of r²SCAN+rVV10's gap, so the real masses may be far from these, and even several times lighter.", "Two bands of one spin meet at the conduction bottom, to within 5 meV.", "Holes: 1.90 mₑ in the ab plane and 180 along c, with a harmonic mean of 2.84. Their density-of-states mass, that of one band with both spins which would hold as many carriers as all their valleys do, is 1.87 mₑ. At the edge's own wavevector, the next band of its spin lies 0.10 eV lower. Among the states within 0.1 eV of the edge, that vertical distance falls to about 0.02 eV. The other spin's edge lies about 1.14 eV lower.", "The gap of these bands, 0.14 eV, is well under HSE06's, 1.05, so their edges may be other states than the real ones, or have other shapes.", "The remaining notes are on the crystal's structure and ground state.", "The magnetic order is undecided, since the lowest states are too close to rank with confidence.", "In r²SCAN+rVV10, a gap as narrow as this crystal's is often half the real one, or less."]}, "run_times": {"this_property": ["r²SCAN+rVV10 single point with band energies, 6 runs (16 atoms, 98 k-points, spin-polarised): from 2.9 min (bands at 17 k-points) to 16 min (bands at 320 k-points) on 16 vCPUs (Intel Xeon), summing to 44 min.", "BoltzTraP2, band interpolation and Boltzmann transport (16 atoms, 9 bands, 502 irreducible k-points): 11 s on 4 vCPUs (AMD EPYC).", "Together these used 12 vCPU-hours."]}}